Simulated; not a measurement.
{"material": "amorphous SiO₂/largely crystalline HfO₂ with an oxide layer of 75% Dy and 25% Na", "family": "dipole layers between amorphous silica and largely crystalline hafnia", "design": {"dopant": "Na", "codopant": "Dy", "share": 75}, "added_cations_1e14_per_cm2": {"Dy": 5.44, "Na": 1.81}, "method": "Learned potentials made this structure. NEP89 quenched the two films, and PET-MAD relaxed them, and then, with every mass set to 25 u, melted the middle of the stack at 5000 K, held it at 3200 K for 4.5 ps, cooled it to 1400 K in 9 ps and then to 100 K, and relaxed it. r²SCAN in our DFT code at 500 eV (PAW, Γ point, dipole correction) then relaxed it for up to 12 steps, towards 0.12 eV/Å. Atoms tagged 0 stayed where the potentials put them, and those tagged 2 moved as one body. The undoped stacks' and crystalline oxides' values were calculated beforehand in our DFT code, with the same PAW files. A threshold shift is the vacuum step of a blank, which is the same stack with a layer of HfO₂, less this stack's. The learned potential is poor for open 4f shells, so it melted Y in place of Dy, and only the DFT relaxation tells the two apart. There Dy is trivalent, with its 4f electrons held in the core, so their levels are left out of the gap.", "check_against_measurements": "This method missed its check: for six elements, differences between mean shifts were 0.32 V off, where 0.25 was allowed and predicting no change gives 0.44. That supports a large change's direction, and not its size. The other quantities are unchecked. Measured with Dy alone, in other stacks: about −0.25 V from a 1 nm cap, of which an unknown share reached the interface (Van Elshocht et al., Journal of Vacuum Science and Technology B 27, 209, 2009). No measured shift was compared for Na.", "limits": "There is no silicon channel, gate metal or fixed charge, and the layer was put at the interface by hand. The potentials have no explicit long-range electrostatics. PET-MAD's energies favour large dipoles more than r²SCAN's do, so it probably exaggerates differences between layers. The slab's free faces can set its gap. The melt's height is fixed by an assumed volume for each oxide, which the added thickness mostly repeats.", "note": "This is one small glass. Its step scatters from glass to glass by 0.6 to 1.2 V, depending on the layer, so only the mean of many is a prediction. A state's shares are as our DFT code divides it among the atoms, and another division would give other shares.", "caution": "Some of these results are doubtful; see the notes after them.", "zero_of_the_shifts": "The blank only adds HfO₂ to HfO₂, which should shift nothing, yet its vacuum step lies 0.26 ± 0.05 V from that of the stack with no layer, for an unknown cause. So the zero of these shifts is unsure by about that much, and those from the blank were mostly more negative than the measured ones.", "threshold_shift_of_all_cells_V": {"mean": -0.84, "standard_error": 0.089, "cells": 127, "mean_from_the_stack_with_no_layer": -0.579}, "r2SCAN": {"vacuum_step_hafnia_less_silica_eV": -1.047, "slab_gap_eV": 3.766, "highest_filled_state_shares": {"O": 0.94, "Si": 0.0, "Hf": 0.02, "Dy": 0.04, "Na": 0.01}, "lowest_empty_state_shares": {"O": 0.41, "Si": 0.0, "Hf": 0.58, "Dy": 0.01, "Na": 0.0}, "threshold_shift_V": 0.279, "largest_force_left_eV_per_angstrom": 0.113, "dopants": {"Dy": {"effective_coordination_number": 4.67, "oxygen_bond_angstrom": 2.229, "share_of_its_oxygens_on_Si": 0.46, "share_of_its_oxygens_on_Hf": 0.58}, "Na": {"effective_coordination_number": 5.7, "oxygen_bond_angstrom": 2.455, "share_of_its_oxygens_on_Si": 0.08, "share_of_its_oxygens_on_Hf": 0.85}}, "Si_O_Si_bridges": 43, "oxygens_on_one_Si": 10, "O_O_bonds": 0}, "structure_from_the_learned_potentials": {"cell_angstrom": [10.5, 10.5, 29.0], "elements": "O Si Si O O Si Si O O Si O O O O O O Si Si O O O O O Si O O O O O Si O O Si Si Si O O O O O Si O Si O O Si O Si O O O O O O Si Si Si O Si O Si O O O O O Si Si Si O O O O O Hf O O O O O Hf O Hf O Hf O O O O Hf O O O O O Hf O Hf Hf O Hf O O Hf Hf O O O O Hf O O Hf O O Hf Hf O Hf Hf O Hf Hf O O O Hf O O O O Hf O Hf O O Hf Hf O O O O O O Dy O O O Dy O O O Dy Dy O O Dy Na Dy O Na O", "tags": "100010010110110111110011000011111010011100101100100110011100101100100111222212212121221211222221122221211212112212211212111111212112211222111111111111111111111111", "positions_angstrom": [[2.506, 5.264, 13.091], [0.858, 0.258, 6.722], [0.683, 7.931, 6.374], [0.767, 7.976, 8.004], [8.438, 9.845, 17.296], [5.648, 7.048, 6.628], [1.409, 3.101, 6.787], [4.68, 8.044, 12.743], [6.904, 7.275, 5.576], [6.99, 5.045, 13.139], [9.122, 7.658, 11.44], [8.52, 2.298, 8.249], [7.568, 6.03, 14.305], [7.021, 1.62, 10.334], [2.857, 6.079, 8.093], [2.714, 10.23, 12.3], [1.501, 6.036, 12.105], [8.009, 9.825, 15.674], [0.052, 5.258, 12.131], [1.875, 8.846, 10.317], [10.346, 3.455, 6.528], [1.143, 9.414, 5.84], [1.175, 3.17, 10.947], [9.333, 9.278, 11.225], [4.306, 6.373, 5.972], [8.108, 4.556, 7.028], [7.948, 8.412, 7.661], [8.141, 2.042, 5.776], [7.938, 10.043, 11.576], [7.925, 2.781, 9.7], [8.308, 6.093, 9.353], [1.802, 6.09, 10.514], [5.182, 6.958, 11.713], [8.178, 8.204, 6.04], [6.6, 0.156, 10.835], [1.36, 10.481, 8.244], [1.685, 6.778, 5.846], [3.154, 1.572, 10.369], [6.28, 9.625, 9.62], [3.31, 10.339, 15.063], [8.206, 0.493, 6.33], [6.148, 6.028, 7.776], [10.342, 3.618, 11.772], [6.993, 0.261, 7.424], [0.1, 9.722, 12.156], [1.607, 9.117, 11.901], [1.627, 2.932, 8.374], [8.802, 3.104, 6.853], [9.895, 9.49, 9.713], [5.395, 8.51, 7.358], [6.852, 3.969, 9.279], [10.307, 2.928, 13.216], [4.3, 6.555, 10.409], [9.749, 0.4, 6.844], [2.838, 5.842, 6.5], [2.33, 2.905, 9.86], [8.039, 6.57, 10.882], [5.477, 5.563, 12.628], [6.639, 9.308, 8.093], [1.596, 1.596, 6.154], [3.687, 0.996, 11.827], [2.412, 4.269, 6.214], [5.235, 0.317, 11.734], [9.11, 3.229, 10.73], [9.667, 7.594, 5.85], [8.064, 9.692, 5.335], [3.126, 5.73, 9.662], [0.899, 9.18, 9.095], [7.376, 5.182, 8.345], [6.621, 7.318, 11.052], [3.733, 2.166, 12.921], [3.403, 4.136, 9.835], [4.471, 6.444, 21.854], [4.141, 8.194, 23.665], [2.992, 9.944, 23.239], [6.95, 4.694, 23.618], [1.054, 4.705, 20.126], [9.394, 8.197, 23.662], [6.992, 9.948, 21.659], [0.347, 1.283, 19.88], [0.328, 1.194, 22.132], [0.199, 6.318, 18.275], [5.585, 4.694, 22.14], [8.224, 8.127, 19.315], [2.995, 2.944, 23.236], [1.697, 4.7, 23.615], [2.992, 4.062, 15.782], [6.998, 6.438, 21.657], [5.857, 3.064, 17.646], [7.027, 9.982, 19.317], [4.468, 2.944, 21.846], [4.467, 9.947, 21.854], [9.719, 6.448, 21.849], [1.696, 1.194, 23.605], [9.393, 4.7, 23.665], [1.93, 9.902, 19.5], [3.074, 8.157, 19.815], [8.248, 6.445, 23.242], [5.583, 1.197, 22.144], [9.391, 1.19, 23.66], [8.246, 2.946, 23.247], [8.168, 4.7, 18.977], [1.743, 2.948, 21.652], [1.793, 2.828, 19.587], [4.24, 4.586, 17.331], [6.998, 2.945, 21.661], [5.77, 8.121, 19.966], [9.719, 2.948, 21.857], [0.475, 1.343, 16.16], [9.914, 1.404, 17.94], [9.713, 9.945, 21.844], [6.952, 8.194, 23.611], [9.594, 4.812, 17.472], [1.743, 9.942, 21.652], [1.747, 6.444, 21.652], [6.798, 2.946, 19.45], [7.039, 6.388, 19.569], [4.137, 1.199, 23.665], [4.382, 8.147, 18.206], [2.995, 6.444, 23.24], [3.353, 3.437, 18.584], [6.444, 6.679, 16.009], [1.767, 6.518, 19.561], [5.817, 6.362, 17.94], [0.387, 3.236, 18.07], [0.367, 10.015, 18.086], [0.334, 4.699, 22.138], [3.156, 6.227, 18.035], [1.7, 8.196, 23.609], [8.85, 3.038, 16.597], [0.499, 8.191, 19.906], [8.246, 9.944, 23.241], [6.949, 1.199, 23.62], [9.84, 8.201, 18.049], [8.126, 1.397, 18.93], [4.139, 4.69, 23.659], [0.332, 8.198, 22.134], [5.581, 8.196, 22.14], [5.553, 4.845, 15.66], [5.872, 1.189, 20.003], [5.827, 4.703, 20.059], [9.35, 9.475, 14.85], [5.687, 9.717, 17.962], [2.911, 9.48, 17.711], [1.48, 9.929, 15.979], [6.677, 3.553, 13.633], [10.444, 5.179, 15.629], [7.952, 5.28, 11.866], [4.137, 4.073, 13.818], [2.885, 1.087, 19.64], [1.475, 7.633, 12.651], [0.46, 7.963, 16.256], [4.982, 9.366, 14.467], [0.751, 3.217, 15.11], [7.065, 8.513, 15.291], [7.024, 0.582, 15.32], [6.97, 2.745, 15.689], [4.381, 1.14, 18.036], [9.518, 7.208, 14.821], [8.45, 6.679, 16.856], [2.032, 6.337, 15.956], [4.683, 7.706, 16.046]]}, "structure_after_r2SCAN": {"cell_angstrom": [10.5, 10.5, 29.0], "elements": "O Si Si O O Si Si O O Si O O O O O O Si Si O O O O O Si O O O O O Si O O Si Si Si O O O O O Si O Si O O Si O Si O O O O O O Si Si Si O Si O Si O O O O O Si Si Si O O O O O Hf O O O O O Hf O Hf O Hf O O O O Hf O O O O O Hf O Hf Hf O Hf O O Hf Hf O O O O Hf O O Hf O O Hf Hf O Hf Hf O Hf Hf O O O Hf O O O O Hf O Hf O O Hf Hf O O O O O O Dy O O O Dy O O O Dy Dy O O Dy Na Dy O Na O", "tags": "100010010110110111110011000011111010011100101100100110011100101100100111222212212121221211222221122221211212112212211212111111212112211222111111111111111111111111", "positions_angstrom": [[2.454, 5.26, 13.052], [0.858, 0.258, 6.722], [0.683, 7.931, 6.374], [0.767, 7.976, 8.004], [8.137, 9.275, 16.754], [5.648, 7.048, 6.628], [1.409, 3.101, 6.787], [4.544, 7.917, 12.636], [6.904, 7.275, 5.576], [6.844, 4.686, 12.803], [9.106, 7.6, 11.432], [8.52, 2.298, 8.249], [7.423, 5.402, 14.126], [7.041, 1.592, 10.312], [2.857, 6.079, 8.093], [2.765, 10.076, 12.239], [1.46, 5.978, 12.053], [7.722, 9.197, 15.144], [0.001, 5.188, 12.19], [1.891, 8.768, 10.271], [10.346, 3.455, 6.528], [1.143, 9.414, 5.84], [1.22, 3.196, 10.923], [9.344, 9.233, 11.269], [4.306, 6.373, 5.972], [8.108, 4.556, 7.028], [7.948, 8.412, 7.661], [8.141, 2.042, 5.776], [7.962, 10.024, 11.581], [7.919, 2.767, 9.685], [8.328, 6.117, 9.293], [1.744, 5.99, 10.466], [5.135, 6.88, 11.621], [8.178, 8.204, 6.04], [6.634, 0.129, 10.827], [1.36, 10.481, 8.244], [1.685, 6.778, 5.846], [3.121, 1.488, 10.309], [6.33, 9.586, 9.623], [3.001, 10.131, 15.069], [8.206, 0.493, 6.33], [6.148, 6.028, 7.776], [10.35, 3.522, 11.728], [6.993, 0.261, 7.424], [0.147, 9.685, 12.151], [1.617, 9.029, 11.846], [1.627, 2.932, 8.374], [8.802, 3.104, 6.853], [9.907, 9.462, 9.749], [5.395, 8.51, 7.358], [6.852, 3.969, 9.279], [10.301, 2.684, 13.06], [4.266, 6.544, 10.301], [9.749, 0.4, 6.844], [2.838, 5.842, 6.5], [2.352, 2.858, 9.834], [8.007, 6.558, 10.82], [5.396, 5.416, 12.422], [6.639, 9.308, 8.093], [1.596, 1.596, 6.154], [3.682, 0.85, 11.737], [2.412, 4.269, 6.214], [5.232, 0.272, 11.637], [9.139, 3.211, 10.662], [9.667, 7.594, 5.85], [8.064, 9.692, 5.335], [3.1, 5.675, 9.633], [0.899, 9.18, 9.095], [7.376, 5.182, 8.345], [6.587, 7.282, 11.012], [3.61, 1.952, 12.875], [3.429, 4.088, 9.828], [4.024, 5.774, 21.329], [3.694, 7.523, 23.14], [2.545, 9.274, 22.714], [6.503, 4.024, 23.094], [0.572, 4.027, 19.589], [8.947, 7.526, 23.138], [6.545, 9.277, 21.135], [-0.093, 0.658, 19.361], [-0.118, 0.524, 21.608], [-0.153, 5.682, 17.801], [5.138, 4.023, 21.616], [7.819, 7.522, 18.814], [2.548, 2.273, 22.712], [1.25, 4.029, 23.09], [2.795, 3.577, 15.448], [6.551, 5.768, 21.133], [5.494, 2.355, 17.139], [6.575, 9.336, 18.823], [4.021, 2.274, 21.321], [4.02, 9.276, 21.33], [9.273, 5.777, 21.325], [1.249, 0.524, 23.08], [8.946, 4.029, 23.141], [1.526, 9.208, 18.996], [2.675, 7.504, 19.423], [7.801, 5.774, 22.718], [5.136, 0.526, 21.619], [8.944, 0.52, 23.136], [7.8, 2.275, 22.723], [7.827, 4.046, 18.606], [1.296, 2.278, 21.128], [1.389, 2.161, 19.068], [4.034, 3.963, 17.037], [6.552, 2.274, 21.136], [5.367, 7.494, 19.472], [9.272, 2.278, 21.332], [-0.01, 0.662, 15.646], [9.472, 0.7, 17.442], [9.266, 9.274, 21.319], [6.505, 7.524, 23.086], [9.26, 4.14, 17.062], [1.296, 9.271, 21.127], [1.3, 5.773, 21.128], [6.416, 2.252, 18.947], [6.735, 5.731, 19.091], [3.69, 0.528, 23.14], [3.982, 7.451, 17.804], [2.548, 5.773, 22.716], [2.967, 2.824, 18.146], [6.178, 6.122, 15.643], [1.38, 5.85, 19.078], [5.483, 5.733, 17.52], [0.104, 2.546, 17.44], [-0.004, 9.364, 17.568], [-0.113, 4.028, 21.613], [2.851, 5.578, 17.667], [1.253, 7.526, 23.085], [8.34, 2.389, 16.324], [0.086, 7.537, 19.405], [7.8, 9.273, 22.716], [6.502, 0.528, 23.095], [9.464, 7.537, 17.551], [7.721, 0.67, 18.508], [3.693, 4.02, 23.135], [-0.114, 7.527, 21.61], [5.134, 7.525, 21.616], [5.354, 4.249, 15.315], [5.429, 0.526, 19.484], [5.392, 4.025, 19.493], [9.004, 8.748, 14.286], [5.281, 9.052, 17.392], [2.446, 8.643, 17.232], [1.079, 9.314, 15.51], [6.472, 3.168, 13.097], [10.168, 4.491, 15.296], [7.914, 5.2, 11.707], [3.987, 3.884, 13.566], [2.451, 0.409, 19.028], [1.425, 7.562, 12.592], [0.137, 7.302, 15.79], [4.674, 8.992, 14.53], [0.751, 2.587, 14.987], [6.686, 7.937, 14.936], [6.716, -0.035, 14.794], [6.622, 2.156, 15.163], [3.879, 0.463, 17.319], [9.395, 6.435, 14.293], [8.128, 6.054, 16.516], [1.902, 5.829, 15.521], [4.31, 7.046, 15.647]]}, "notes_on_the_results": {"known_limit": "Where our DFT code holds a lanthanide's 4f shell in the core, it uses pslibrary's PAW files with an added f projector. That projector was set by agreement with VASP, so a repeat in VASP isn't wholly independent. "}, "run_times": ["melt and quench of 2 cells with the learned potential PET-MAD, 64 runs (162 atoms): 2,286 to 7,151 s each on 4 vCPUs (AMD EPYC, Intel Xeon).", "r²SCAN relaxation in our DFT code, 127 runs (162 atoms): 120 to 1,140 s each on 16 vCPUs (AMD EPYC, Intel Xeon).", "HSE06 single point in our DFT code, 4 runs (162 atoms): 818 to 1,476 s each on 16 vCPUs (Intel Xeon)."]}